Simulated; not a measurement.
{"formula": "LaYO2(O2)", "space_group": "Cm", "property": "spontaneous polarisation and its reversal", "method": {"name": "r²SCAN, by the Berry phase along a path from a relaxed non-polar structure, at 0 K", "program": "The DFT code, with our own scripts for that structure, the path, the branch and the barrier", "known_error": "In our tests on 22 ferroelectric phases, the polarisation at 0 K was typically 28% from the one measured at finite temperature and usually too high, by half or more in all five with barriers under 5 meV per atom. At worst it was 6.6 times the measured one in SrBi₂Ta₂O₉ and 3.5 times in Sn₂P₂S₆, or 1.9 and 2.3 times other published values, which we took up only after seeing those misses. No measurement tests the barrier or the field."}, "notes": ["The polarisation by this route is the change from the reference, a non-polar structure halfway to the reversed crystal, on the one branch that the Berry phase follows over 6 points of a path from there to the crystal, which are interpolated and not relaxed. It is the charge that this route carries, and one that moves other atoms, or turns whole molecules, can give another size or the opposite sign.", "The components add as vectors along the cell's oblique axes, and so aren't projections.", "The reference was relaxed with its symmetry held, and is given with its own axes, origin and order of sites.", "The shifts of the crystal's sites run from the reference to the crystal, and are measured from the mean of the O atoms.", "The remaining notes are on the crystal's structure and ground state.", "The gap in r²SCAN is typically 20 to 30% too narrow, by our tests."], "caution": "Some of these results are doubtful; see the notes after them.", "values": {"spontaneous_polarisation_μC_per_cm2": null, "switching_barrier_upper_bound_meV_per_atom": 169, "polar_well_depth_upper_bound_meV_per_atom": 94.1, "ideal_switching_field_upper_bound_MV_per_cm": null, "polarisation_by_this_route_μC_per_cm2": 92.8, "its_components_along_the_axes_μC_per_cm2": {"a": -65.6, "c": 57.1}, "quanta_between_branches_μC_per_cm2": {"a": 126, "c": 122}, "shifts_along_the_polarisation_Å": {"La": -0.16, "Y": 0.2, "O1": -0.2, "O2": -0.31, "O3": -0.4, "O4": 0.9}, "reference_band_gap_eV": 3.27, "reference_energy_above_the_crystal_meV_per_atom": 94.1, "reference_structure": {"space_group": "C2/m", "cell": {"a": 6.33, "b": 4.329, "c": 6.487, "beta": 101.94}, "sites": [["La", "2a", 0, 0, 0], ["Y", "2d", 0, 0.5, 0.5], ["O", "4i", 0.0912, 0, 0.4405], ["O", "4i", 0.373, 0, 0.1589]]}}, "structure": {"cell": {"a": 6.66, "b": 3.981, "c": 6.462, "beta": 98.01}, "sites": [["La", "2a", 0, 0, 0], ["Y", "2a", 0.398, 0, 0.4614], ["O", "2a", 0.0522, 0, 0.387], ["O", "2a", 0.3546, 0, 0.1062], ["O", "2a", 0.624, 0, 0.7869], ["O", "2a", 0.7826, 0, 0.6462]], "relaxed_in": "r²SCAN", "starting_structure": "a calculated one from the Alexandria database"}, "ground_state": {"method": "r²SCAN", "program": "dft", "energy_above_hull_meV_per_atom": 28, "magnetic_order": "none"}, "notes_on_the_results": {"notes": ["The polarisation is given as this route's and not as the crystal's, since the crystal nearly has a centre of symmetry but for the order of its elements. The route takes ions to other sites, and the crystal's own distortion may give far less.", "The path has a hump, 40% of the way from the crystal to the reference. It may be far smaller or absent on a better path, and another route could be easier. Without the hump, the barrier would be the reference's own height.", "No switching field is given, since that needs a clear barrier, and a polarisation that is sizeable and grows steadily all along the path.", "The path has a gap at every point that was calculated.", "The search went on to far references, which take a large shear, or a shift of over 1.2 Å for some atom or 0.56 Å as a root mean square. Their paths' values are printed only for comparison, since a real crystal may well not switch by so long a route.", "A far one, in space group C2/m, lies 499 meV per atom above the crystal. Its unrelaxed path's barrier is 499 meV per atom, and it carries 92.8 μC/cm².", "A far one, in space group P-1, lies 582 meV per atom above the crystal. Its unrelaxed path's barrier is 582 meV per atom, and it carries 69.0 μC/cm²."]}, "run_times": {"this_property": ["r²SCAN relaxation, 5 runs (6 atoms): from 4 s (108 k-points, 2 steps) to 16 s (108 k-points, 13 steps) on 4 vCPUs (AMD EPYC), summing to 46 s.", "r²SCAN relaxation (6 atoms, 216 k-points, 2 steps): 6 s on 16 vCPUs (AMD EPYC).", "r²SCAN single point, 3 runs (6 atoms): from 10 s (486 k-points) to 15 s (440 k-points) on 4 vCPUs (AMD EPYC), summing to 35 s.", "r²SCAN single point with band energies, 7 runs (6 atoms): from 4 s (108 k-points, bands at 79 k-points) to 10 s (96 k-points, bands at 184 k-points) on 4 vCPUs (AMD EPYC), summing to 44 s.", "r²SCAN single point with band energies (6 atoms, 252 k-points, bands at 707 k-points): 10 s on 16 vCPUs (AMD EPYC).", "r²SCAN single point with Berry-phase polarisation, 17 runs (6 atoms): from 9 s (196 k-points) to 38 s (1,183 k-points) on 4 vCPUs (AMD EPYC), summing to 5.4 min.", "r²SCAN single point with Berry-phase polarisation, 9 runs (6 atoms, 1,183 k-points): 20 to 34 s each on 16 vCPUs (AMD EPYC), summing to 4.4 min.", "The learned potential PET-OMat, screening of polarisation-switching paths (6 atoms, 2 paths): 14 s on 4 vCPUs (Intel Xeon).", "Together these used 1.7 vCPU-hours."]}}